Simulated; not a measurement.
{"formula": "In2O(AsO4)", "space_group": "P-1", "property": "Seebeck coefficient against doping and temperature", "of": {"carriers": "electrons"}, "method": {"name": "Boltzmann equation at a constant relaxation time, on HSE06's bands with spin–orbit coupling, as our own script fitted them to its levels and r²SCAN's", "program": "The DFT code and BoltzTraP2 26.3.1", "known_error": "In our only tests with gaps over 1 eV in r²SCAN, on three oxides and TiCoSb, whose gaps reach 2.2 eV, it fell short of all 14 measured coefficients, typically by a third."}, "notes": ["BoltzTraP2 interpolated the bands from 534 k-points that symmetry leaves distinct, and misses further points near the edges by about 1 meV.", "Each mass is that of one parabolic band with as many electrons and the same conductivity or Seebeck coefficient.", "The values without an axis are for grains of all orientations side by side. In so low a symmetry the axes are the conductivity's principal ones, which are found anew at each doping and temperature.", "While one sign of carrier conducts, the coefficient depends on how the relaxation time changes with energy, and not on its length. The second set of values has scattering in proportion to the density of states, which in doped crystals missed measurements by more, nearly always falling short, and sometimes had the wrong sign.", "The highest power factor is sought among the dopings of 10¹⁷ to 10²¹ per cm³ that give the coefficient the carriers' own sign, and leave the Fermi level within 0.5 eV of the gap.", "Doping only moves the Fermi level in the static crystal's bands, which is crude at 10²¹ per cm³. Phonon drag and polarons are left out, and whether the crystal can be so doped or so heated isn't calculated.", "The remaining notes are on the crystal's structure and ground state.", "The gap of an oxide of Zn, Cd, In or tetravalent Sn in r²SCAN is often half the real one."], "structure": {"cell": {"a": 5.326, "b": 6.494, "c": 6.962, "alpha": 107.34, "beta": 109.08, "gamma": 95.24}, "sites": [["In", "2i", 0.0642, 0.2852, 0.0115], ["In", "2i", 0.3373, 0.8735, 0.7398], ["As", "2i", 0.3359, 0.3201, 0.6011], ["O", "2i", 0.0846, 0.3081, 0.3714], ["O", "2i", 0.1981, 0.1679, 0.7168], ["O", "2i", 0.2557, 0.9842, 0.038], ["O", "2i", 0.3954, 0.7726, 0.4395], ["O", "2i", 0.4597, 0.5787, 0.7874]], "relaxed_in": "r²SCAN", "starting_structure": "a guess, made by putting other elements into another crystal's structure, and relaxing or resizing it with learned potentials"}, "values": {"net_doping_per_cm3": [1e+18, 1e+19, 1e+20, 1e+21], "seebeck_coefficient_microvolt_per_K": {"300 K": [-487, -292, -116, -26], "600 K": [-573, -375, -186, -51], "900 K": [-623, -425, -232, -73]}, "seebeck_coefficient_with_scattering_by_density_of_states_microvolt_per_K": {"300 K": [-443, -250, -86, -14], "600 K": [-529, -332, -146, -27], "900 K": [-577, -379, -188, -42]}, "seebeck_coefficient_by_axis_microvolt_per_K": {"best conducting": {"300 K": [-487, -291, -116, -25], "600 K": [-572, -374, -185, -50], "900 K": [-621, -423, -230, -73]}, "second": {"300 K": [-485, -289, -113, -23], "600 K": [-568, -371, -182, -45], "900 K": [-617, -419, -226, -65]}, "third": {"300 K": [-511, -315, -138, -38], "600 K": [-610, -412, -222, -71], "900 K": [-666, -468, -273, -99]}}, "conductivity_over_relaxation_time_1e18_per_ohm_m_s": {"300 K": [0.046, 0.46, 4.5, 36], "600 K": [0.044, 0.44, 4.3, 35], "900 K": [0.042, 0.41, 4.1, 34]}, "conductivity_over_relaxation_time_by_axis_1e18_per_ohm_m_s": {"best conducting": {"300 K": [0.083, 0.82, 8.0, 62], "600 K": [0.078, 0.78, 7.6, 60], "900 K": [0.074, 0.74, 7.2, 59]}, "second": {"300 K": [0.049, 0.49, 4.7, 34], "600 K": [0.046, 0.45, 4.4, 33], "900 K": [0.042, 0.42, 4.1, 31]}, "third": {"300 K": [0.0062, 0.063, 0.72, 11], "600 K": [0.0076, 0.076, 0.82, 11], "900 K": [0.0087, 0.087, 0.91, 11]}}, "fermi_level_above_the_conduction_band_bottom_eV": {"300 K": [-0.08, -0.02, 0.07, 0.36], "600 K": [-0.22, -0.1, 0.04, 0.35], "900 K": [-0.38, -0.2, 0.0, 0.34]}, "conductivity_mass_in_electron_masses": {"300 K": [0.61, 0.61, 0.63, 0.79], "600 K": [0.64, 0.64, 0.66, 0.81], "900 K": [0.68, 0.68, 0.69, 0.84]}, "seebeck_mass_in_electron_masses": {"300 K": [0.95, 0.95, 0.93, 0.86], "600 K": [0.92, 0.92, 0.92, 0.86], "900 K": [0.91, 0.91, 0.9, 0.84]}, "highest_power_factor_over_relaxation_time_1e10_W_per_m_K2_s": {"300 K": 6.1, "600 K": 15, "900 K": 25}, "doping_at_that_power_factor_per_cm3": {"300 K": 7e+19, "600 K": 2e+20, "900 K": 3e+20}, "seebeck_coefficient_at_that_power_factor_microvolt_per_K": {"300 K": -141, "600 K": -146, "900 K": -152}, "gap_of_these_bands_eV": 2.85}, "ground_state": {"method": "r²SCAN", "program": "dft", "energy_above_hull_meV_per_atom": 62, "magnetic_order": "none"}, "notes_on_the_results": {"notes": ["The bands are r²SCAN's, corrected by a fit to HSE06's own levels at 40 k-points. Near the edges the fit misses a point that is left out of it by about 1 meV, on average.", "The bands have a gap of 2.85 eV, against a gap of 2.29 eV in r²SCAN with spin–orbit coupling.", "Within 0.3 eV of their bottom, the conduction bands have minima at the zone-boundary point k = (0, 0.5, 0) (one valley). Here k is in the reciprocal axes of the conventional cell. Valleys with a barrier of under 15 meV between them count as one."]}, "run_times": {"this_property": ["r²SCAN+SOC single point with band energies, 8 runs (16 atoms, 48 k-points): from 7 s (bands at 10 k-points) to 59 s (bands at 105 k-points) on 16 vCPUs, summing to 3.6 min.", "Gaussian-process model of a hybrid's correction to the bands, 3 runs: 1 s each on 4 vCPUs (Intel Xeon), summing to 3 s.", "HSE06+SOC single point with band energies, 2 runs (16 atoms, 16 k-points, light settings): 2.9 min (bands at 12 k-points) and 3.4 min (bands at 18 k-points) on 16 vCPUs (Intel Xeon).", "BoltzTraP2, band interpolation and Boltzmann transport (16 atoms, 4 bands, 534 irreducible k-points): 6 s on 4 vCPUs (Intel Xeon).", "BoltzTraP2, band interpolation and search for valleys (16 atoms, 4 bands, 534 irreducible k-points): 6 s on 4 vCPUs (Intel Xeon).", "Together these used 2.6 vCPU-hours."]}}